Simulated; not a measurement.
{"formula": "Ge4Se3S", "space_group": "P-1", "property": "quasiparticle band gap", "method": {"name": "G₀W₀ from r²SCAN, without phonons or spin–orbit coupling, but for the values that name the coupling", "program": "dft", "known_error": "In our tests on 44 semiconductors without heavy atoms, none an oxide, G₀W₀ from r²SCAN missed the measured band gap by 0.15 eV on average, and was more often too wide."}, "notes": ["For the gap with spin–orbit coupling, each band edge is moved as the coupling moves it in r²SCAN.", "The DFT code gives the quasiparticle levels, and our own scripts extrapolate them in plane waves and k-points and interpolate them onto a denser mesh of k-points."], "values": {"band_gap_eV": 1.61, "gap_type": "direct", "valence_top_at": "Γ", "conduction_bottom_at": "Γ", "least_direct_gap_eV": 1.61, "numerical_error_eV": 0.06, "quasiparticle_weight_at_valence_top": 0.76, "quasiparticle_weight_at_conduction_bottom": 0.78, "gap_between_the_same_states_in_r²SCAN_eV": 1.13, "gap_between_the_same_states_with_bare_exchange_eV": 5.9, "band_gap_with_spin_orbit_eV": 1.6, "least_direct_gap_with_spin_orbit_eV": 1.6}, "measured": ["Measured on GeS0.25Se0.75 (alloy, Pnma): band gap 1.27 eV (nanostructure, diffuse reflectance)."], "structure": {"cell": {"a": 5.877, "b": 5.877, "c": 11.481, "alpha": 101.78, "beta": 102.24, "gamma": 100.62}, "sites": [["Ge", "2i", 0.1279, 0.2457, 0.1247], ["Ge", "2i", 0.2415, 0.6162, 0.6207], ["Ge", "2i", 0.244, 0.8698, 0.3799], ["Ge", "2i", 0.3624, 0.255, 0.8678], ["Se", "2i", 0.2074, 0.6968, 0.1511], ["Se", "2i", 0.2975, 0.8065, 0.8499], ["Se", "2i", 0.3034, 0.2988, 0.3547], ["S", "2i", 0.1889, 0.2113, 0.6501]], "relaxed_in": "r²SCAN+rVV10", "starting_structure": "an ordered model of a disordered alloy, made by putting other elements into a structure from the Materials Project or the Crystallography Open Database and relaxing it with the learned potential PET-OMat"}, "ground_state": {"method": "r²SCAN+rVV10", "program": "dft", "energy_above_hull_meV_per_atom": 31, "band_gap_eV": 1.11, "magnetic_order": "none"}, "notes_on_the_results": {"notes": ["G₀W₀ starts from r²SCAN without rVV10, whose gap on this structure is 1.13 eV.", "On 18 k-points, with the screening and the empty bands cut off at 100 eV, G₀W₀'s gap is an unconverged 1.42 eV. Extrapolating the mesh, from 9 and 18 points, changes that by +0.01 eV. Extrapolating the basis, by runs with harder PAW files and cutoffs of up to 260 eV on a coarser mesh, and by a remainder that is fitted to higher cutoffs in small cells, changes it by +0.18 eV. The numerical error is about ±0.06 eV, mostly from the basis.", "Spin–orbit coupling changes r²SCAN's gap by under 0.02 eV."]}, "run_times": {"this_property": ["G₀W₀@r²SCAN quasiparticle energies with their ground state, 3 runs (16 atoms): from 12 s (9 k-points, 947 bands, 100 eV screening cutoff) to 72 s (2 k-points, 3,618 bands, 260 eV screening cutoff) on 16 vCPUs (AMD EPYC), summing to 1.8 min.", "G₀W₀@r²SCAN quasiparticle energies with their ground state, 3 runs (16 atoms, 2 k-points): from 18 s (947 bands, 100 eV screening cutoff) to 76 s (1,883 bands, 165 eV screening cutoff) on 4 vCPUs, summing to 2.4 min.", "r²SCAN+rVV10 single point with band energies (16 atoms, 32 k-points, bands at 11 k-points): 27 s on 16 vCPUs (Intel Xeon).", "r²SCAN single point (16 atoms, 32 k-points): 13 s on 4 vCPUs (AMD EPYC).", "r²SCAN single point (16 atoms, 140 k-points): 18 s on 16 vCPUs (AMD EPYC).", "r²SCAN single point with band energies, 2 runs (16 atoms, 32 k-points): 13 s (bands at 82 k-points) and 20 s (bands at 133 k-points) on 16 vCPUs (AMD EPYC).", "r²SCAN single point with band energies (16 atoms, 32 k-points, bands at 15 k-points): 17 s on 4 vCPUs (AMD EPYC).", "r²SCAN+SOC single point with band energies (16 atoms, 32 k-points, with a search for the band edges over many further k-points): 25 s on 16 vCPUs (AMD EPYC).", "Together these used 68 vCPU-minutes."]}}